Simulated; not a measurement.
{"formula": "Ti3SiN4", "space_group": "Pm-3m", "property": "vacancy", "of": {"defect": "Si vacancy", "charge": 0}, "method": {"name": "r²SCAN supercell, relaxed in a fixed cell", "program": "dft", "known_error": "In 25 pure metals the vacancy's energy was 0.3 eV from the measured one on average and up to 1.1 eV off; no alloy or metallic compound was checked, and of magnetic compounds only two oxides, whose O vacancies were 0.3 and 0.9 eV too high."}, "caution": "The crystal's structure or ground state is in some doubt; see the notes after the results.", "structure": {"cell": {"a": 4.228}, "sites": [["Ti", "3c", 0, 0.5, 0.5], ["Si", "1a", 0, 0, 0], ["N", "1b", 0.5, 0.5, 0.5], ["N", "3d", 0.5, 0, 0]], "relaxed_in": "r²SCAN", "starting_structure": "an ordered model of a disordered alloy, made by putting other elements into a structure from the Materials Project or the Crystallography Open Database and relaxing it with the learned potential PET-OMat"}, "values": {"formation_energy_with_its_atom_put_in_its_element_eV": null, "element_as": null, "change_of_net_moment_muB": null}, "ground_state": {"method": "r²SCAN", "program": "dft", "energy_above_hull_meV_per_atom": 467, "magnetic_order": "antiferromagnetic", "kind_of_order_is_decided_in_this_method": false}, "notes_on_the_results": {"notes": ["Its energy isn't settled. The crystal itself has a lower form, into which the defect lets it relax. With the atom put back, the supercell of 96 atoms relaxes to 136 meV per atom under the crystal, or 13.02 eV in all. There N has moved furthest, by 0.57 Å, and to within 0.1 Å the space group is C2/m. The electrons or holes that it frees crowd the bands of so small a supercell, which can make its energy far too high. In a supercell of 96 atoms that repeats every 10.4 Å, the calculation gave −1.31 eV for the vacancy, against Si (space group Fd-3m). The vacancy is set against the supercell relaxed without it, which lies 13.02 eV under the undistorted crystal. A lone vacancy's energy in this crystal may be very different, so nothing here counts as a value. A learned potential (PET-OMat) finds the crystal itself ready to distort, as DFT does, so DFT started from the undistorted crystal. Other minima weren't looked for, and one may be lower.", "The remaining notes are on the crystal's structure and ground state.", "The magnetic order is undecided, since the lowest states are too close to rank with confidence. Only some starts reach its moments, and DFT often gives such a metal moments that the real one lacks, so this one's may not be real."]}, "run_times": {"this_property": ["The learned potential PET-OMat, relaxations of a supercell with a vacancy (95 atoms, 1 defect position): 53 s on 16 vCPUs (AMD EPYC).", "r²SCAN relaxation in a fixed cell, 4 runs (3×3×3 k-mesh, spin-polarised): from 2.7 min (96 atoms, 9 steps) to 8.8 min (95 atoms, 15 steps) on 16 vCPUs (AMD EPYC), summing to 19 min.", "r²SCAN single point, 3 runs: from 27 s (16 atoms, 1,080 k-points, spin-polarised) to 3.2 min (95 atoms, 180 k-points) on 16 vCPUs (AMD EPYC), summing to 5.9 min.", "r²SCAN single point (16 atoms, 162 k-points, spin-polarised): 32 s on 4 vCPUs (AMD EPYC).", "Together these used 7.0 vCPU-hours.", "Its runs, timed or not, include those on the perfect crystal, but not any shared ones behind its element's energy."]}}